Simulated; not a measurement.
{"formula": "BaAu2Si2", "space_group": "P4/nmm", "property": "electric field gradients and quadrupole couplings", "method": {"name": "r²SCAN", "program": "dft", "known_error": "In our tests on 74 crystals, 83 quadrupole couplings of various elements lay typically 10% from the measured ones, and within 25% four times in five, though small ones can be far off."}, "notes": ["Spin–orbit coupling is left out, which can move the gradients at and beside Au. In our tests it moved some heavy elements' by next to nothing, and Bi's in Bi₂Se₃ by over half."], "caution": "Some of these results are doubtful; see the notes after them.", "values": {"sites": null}, "structure": {"origin_choice": 2, "cell": {"a": 4.524, "c": 10.427}, "sites": [["Ba", "2c", 0.25, 0.25, 0.2519], ["Au", "2a", 0.75, 0.25, 0], ["Au", "2c", 0.25, 0.25, 0.6196], ["Si", "2b", 0.75, 0.25, 0.5], ["Si", "2c", 0.25, 0.25, 0.8747]], "relaxed_in": "r²SCAN", "starting_structure": "a calculated one from the Open Quantum Materials Database"}, "ground_state": {"method": "r²SCAN", "program": "dft", "energy_above_hull_meV_per_atom": 65, "magnetic_order": "none"}, "notes_on_the_results": {"notes": ["The gradients are for atoms at rest. Vzz is the tensor's principal value of largest size, in 10²¹ V/m², and η its asymmetry. C_Q is the size of eQVzz/h, for ¹⁹⁷Au, which has spin 3/2 and Q = +547 mb (Stone, IAEA, INDC(NDS)-0833, 2021). A site's number counts its element's sites in the structure's order. None is given as a value, since a gradient at Au didn't settle.", "At Au1, Vzz = −4.26 along c and η = 0, so ¹⁹⁷Au has C_Q = 56.4 MHz and its NQR line at 28.2 MHz.", "The gradient at Au2 didn't settle, since its Vzz of about −0.19 changes by 0.88 on a coarser mesh of k-points.", "By Löwdin's projections, Au1's d orbitals hold 9.57 electrons, and dxy + dx²−y² − (dxz + dyz)/2 − dz² is +0.01, with z along the axis of Vzz. These counts move charge from anions to cations, so they compare only between sites with like neighbours, and to about 0.03 electron. A positive imbalance makes Vzz more positive, but uneven p orbitals, which aren't counted, often outweigh it.", "Vzz at other sites: Ba +2.70, Si1 −3.76, Si2 +0.86.", "At another element's site that isn't called unsure, a coarser mesh of k-points may change the gradient by up to a quarter, or by 0.04 × 10²¹ V/m² where it is small.", "The remaining notes are on the crystal's structure and ground state.", "Another structure of this formula, one built by analogy with a form of BaAu₂Ge₂, in space group I4/mmm, lies 6 meV per atom below the crystal."]}, "run_times": {"this_property": ["r²SCAN single point with electric field gradients (10 atoms, 1,960 k-points, 800 eV cutoff): 38 s on 16 vCPUs (AMD EPYC).", "r²SCAN single point with electric field gradients (10 atoms, 864 k-points, 800 eV cutoff): 65 s on 4 vCPUs (Intel Xeon).", "r²SCAN single point (10 atoms, 432 k-points): 26 s on 4 vCPUs (Intel Xeon).", "Together these used 16 vCPU-minutes."]}}